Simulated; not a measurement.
{"what": "Modifying a surface, as before an etch: added O, on bare VN(100)", "coverage": "6 O atoms in the cell, which is 9.0 per nm², or 3/4 for each (1×1) cell of the unreconstructed face", "series": "The coverage changes, through 1, 2, 4, 6, 8, 12 and 16 in the cell.", "method": "Plane-wave PAW DFT in our DFT code, with a smooth cutoff centred on 570 eV, a shifted 4×4 mesh, a dipole correction, and Gaussian smearing of 0.2 eV, extrapolated to zero. Slabs and gases were relaxed in r²SCAN+rVV10. RPBE and rev-vdW-DF2 are single points on the r²SCAN+rVV10 structures and lattice, and of those only rev-vdW-DF2 has dispersion. The cell keeps the untreated lattice, so a modified layer can be strained. Energies have no zero-point, thermal or spin–orbit terms, and none is a barrier. Each slab's energy had a search for lower electronic states, spin-polarised ones included. Each gas is the lowest of a few shapes, in each functional's own lowest spin, which needn't be the measured ground state.", "starting_surface": "V₃₂N₃₂, over 67.0 Å². The slab was cut from the bulk crystal, with 4 atomic layers. The lowest 2 are held at the bulk's places.", "search": "Basin hopping with short anneals, on the learned potentials PET-MAD-XS and PET-MAD-S (1.6), which have no spin, tried 5,448 structures, with the added atoms on the surface, in its bonds and beneath it. From the lowest, 400 more were tried on another learned potential. The lowest structures on like materials and at a lower coverage (repeated at other sites) were also tried here, first on a learned potential. The structure shown was missed by this coverage's own search, and made from the lowest on a material with other elements of the same groups. The surface's own atoms could move, but none was added or lost. A structure didn't count if a molecule had come off, if two like added atoms had bonded, if one lay among the held atoms, or if it stood over 6 Å above the starting top. DFT calculated 21 of them and relaxed 6, with PET-MAD-S choosing the optimiser's steps. The lowest in this cell needn't be the real surface's form, nor one that it can reach.", "known_errors": "This surface's values haven't been checked against measurements. On elemental metals, r²SCAN+rVV10 overbound 14 measured adatoms by a mean 12% of their bonds (0.41 eV), and RPBE erred by 5%. Against nine measured enthalpies of reactions among main-group gases, the bare electronic energies were off by a mean 2% (0.16 eV) in r²SCAN+rVV10, 8% in RPBE, 5% in rev-vdW-DF2 and 2% in HSE06. Against four of tungsten's fluorides, which also lack spin–orbit coupling, r²SCAN+rVV10 overbound by a mean 7% (0.9 eV). Removal energies haven't been checked against measurements, and aren't etch rates. They can jump by several eV between coverages, with how well the hole heals. Of about 1,600 whose remaining atoms another calculation also reached, a fifth were over 10% lower with the rest in its lowest known form. RPBE's removal energies can be far below the others'. In one test each on Si, TiN and HfO₂, relaxing the slabs in RPBE at its own volume raised them by 1, 5 and 19% (up to 0.65 eV), which closed under a fifth of that difference. A second search, twice as hard and from another seed, ended over 0.05 eV a cell above or below the first in 3 of 78 plain overlayers, and in 33 of 76 rebuilt layers. Those 33 differed by a median 3% of the mean reaction energy (0.04 eV), and four by over 10%. On the same structures and one k-point, VASP differed from our DFT code by a mean 0.7% in both 173 reaction energies (0.01 eV) and 100 removal energies (0.03 eV). Lower structures can still have been missed. A rebuilt layer's shift of levels depends on the structure that its search ended in, which all the methods share. In 76 such layers a second search moved it by a mean 22% (0.24 eV) in r²SCAN+rVV10, and by up to 2 eV, with a change of sign. It moved 78 plain overlayers' shifts by a mean 4%, and seven of those by 0.05 to 0.5 eV. ", "doubts": ["Some of these results are doubtful; see the notes after them."], "lowest_structure_in_r²SCAN+rVV10": "Back bonds broken in the cell: 14. Added atoms that lie beneath a neighbour: 0. Atoms other than H, N, O, S and halogens that lie over 1.2 Å from the starting places that they best match: 4 V (up to 2.7 Å; 2 lifted by over 1.5 Å, and at most 1.8).", "reaction_energies_eV (negative is downhill)": [{"reaction": "1/2 O₂(g) → O(surface)", "mean_from_the_starting_surface": {"r²SCAN+rVV10": -3.02, "RPBE": -2.54, "rev-vdW-DF2": -2.79}, "methods_on_its_sign": "they agree", "mean_from_4_to_6_in_the_cell": {"r²SCAN+rVV10": -3.03, "RPBE": -2.12, "rev-vdW-DF2": -2.57}}, {"reaction": "O(g) → O(surface)", "mean_from_the_starting_surface": {"r²SCAN+rVV10": -5.85, "RPBE": -5.43, "rev-vdW-DF2": -5.87}, "methods_on_its_sign": "they agree"}, {"reaction": "H₂O(g) → O(surface) + H₂(g)", "mean_from_the_starting_surface": {"r²SCAN+rVV10": -0.54, "RPBE": -0.18, "rev-vdW-DF2": -0.37}, "methods_on_its_sign": "they agree"}], "taking_off_an_atom": {"about": "The energy to take one atom of the surface into the gas, alone or with ligands from within 5 Å. PET-MAD-S ranked up to 12 unlike atoms that have enough within that reach, mostly with only their own and the nearest others, and DFT relaxed what the easiest of those left behind. That had no further search, so each value is an upper bound on its reaction's energy in this cell. A lone atom was taken from a modified site. Bonds and moves are net changes, since a like atom can drop into the hole. Only these products were tried.", "from_this_surface": [{"leaves_as": "V(g)", "its_unpaired_electrons_in_r²SCAN+rVV10": 5, "energy_eV": {"r²SCAN+rVV10": 8.9, "RPBE": 7.72, "rev-vdW-DF2": 9.02}, "methods_on_the_sign": "they agree", "bonds_cut": {"V–N": 5, "V–O": 1}, "atoms_tried": 3, "largest_move_of_the_rest_Å": 0.31, "doubts": ["Some of these results are doubtful; see the notes after them."], "notes_on_the_results": {"doubts": ["It's magnetic in r²SCAN+rVV10 (30.0 μB over all atoms) but hardly or not at all in rev-vdW-DF2, so that may be r²SCAN's known excess of magnetism.", "In r²SCAN+rVV10 the program warned of: unconfirmed state.", "In RPBE the program warned of: unconfirmed state.", "In rev-vdW-DF2 the program warned of: unconfirmed state."]}}, {"leaves_as": "VO₂(g)", "its_unpaired_electrons_in_r²SCAN+rVV10": 1, "energy_eV": {"r²SCAN+rVV10": 8.33, "RPBE": 5.86, "rev-vdW-DF2": 7.27}, "methods_on_the_sign": "they agree", "bonds_cut": {"V–N": 5, "V–O": 4}, "net_bonds_gained_by_the_rest": {"V–N": 6}, "its_ligands": "It had none of its 2 ligands, and took 2 from other atoms.", "atoms_tried": 5, "largest_move_of_the_rest_Å": 1.73, "doubts": ["Some of these results are doubtful; see the notes after them."], "with_the_rest_in_its_lowest_known_form": {"about": "Another calculation reached a lower structure of the remaining atoms, by taking VO₂ off the surface with added O (6 in the cell), in another structure of that surface. Getting there from this one may take several hops, which weren't calculated, or only another order of the spins.", "energy_eV": {"r²SCAN+rVV10": 7.0, "RPBE": 4.83, "rev-vdW-DF2": 6.32}, "doubts": ["Some of these results are doubtful; see the notes after them."], "notes_on_the_results": {"doubts": ["It's magnetic in r²SCAN+rVV10 (33.6 μB over all atoms) but hardly or not at all in rev-vdW-DF2, so that may be r²SCAN's known excess of magnetism.", "In r²SCAN+rVV10 the program warned of: unconfirmed state.", "In RPBE the program warned of: unconfirmed state.", "In rev-vdW-DF2 the program warned of: unconfirmed state."]}}, "notes_on_the_results": {"doubts": ["It's magnetic in r²SCAN+rVV10 (29.6 μB over all atoms) but hardly or not at all in rev-vdW-DF2, so that may be r²SCAN's known excess of magnetism.", "In r²SCAN+rVV10 the program warned of: unconfirmed state.", "In RPBE the program warned of: unconfirmed state.", "In rev-vdW-DF2 the program warned of: unconfirmed state."]}}, {"leaves_as": "NO(g)", "its_unpaired_electrons_in_r²SCAN+rVV10": 1, "energy_eV": {"r²SCAN+rVV10": 5.96, "RPBE": 4.34, "rev-vdW-DF2": 5.38}, "methods_on_the_sign": "they agree", "bonds_cut": {"V–N": 3, "V–O": 2}, "net_bonds_gained_by_the_rest": {"V–N": 2}, "its_ligands": "It had none of its 1 ligand, and took 1 from other atoms.", "atoms_tried": 3, "largest_move_of_the_rest_Å": 1.6, "doubts": ["Some of these results are doubtful; see the notes after them."], "with_the_rest_in_its_lowest_known_form": {"about": "Another calculation reached a lower structure of the remaining atoms, by taking NO off the surface with added O (6 in the cell), in another structure of that surface. Getting there from this one may take several hops, which weren't calculated.", "energy_eV": {"r²SCAN+rVV10": 4.67, "RPBE": 4.04, "rev-vdW-DF2": 4.71}, "doubts": ["Some of these results are doubtful; see the notes after them."], "notes_on_the_results": {"doubts": ["It's magnetic in r²SCAN+rVV10 (39.3 μB over all atoms) but hardly or not at all in rev-vdW-DF2, so that may be r²SCAN's known excess of magnetism.", "In r²SCAN+rVV10 the program warned of: unconfirmed state.", "In rev-vdW-DF2 the program warned of: unconfirmed state."]}}, "notes_on_the_results": {"doubts": ["It's magnetic in r²SCAN+rVV10 (34.8 μB over all atoms) but hardly or not at all in rev-vdW-DF2, so that may be r²SCAN's known excess of magnetism.", "In r²SCAN+rVV10 the program warned of: unconfirmed state.", "In RPBE the program warned of: unfinished search.", "In rev-vdW-DF2 the program warned of: unconfirmed state."]}}], "from_the_starting_surface": [{"leaves_as": "V(g)", "its_unpaired_electrons_in_r²SCAN+rVV10": 5, "energy_eV": {"r²SCAN+rVV10": 7.63, "RPBE": 6.79, "rev-vdW-DF2": 8.02}, "methods_on_the_sign": "they agree", "bonds_cut": {"V–N": 5}, "atoms_tried": 1, "largest_move_of_the_rest_Å": 0.19, "doubts": ["Some of these results are doubtful; see the notes after them."], "with_the_rest_in_its_lowest_known_form": {"about": "Another calculation reached a lower structure of the remaining atoms, by taking VBr₄ off the surface with added Br (4 in the cell). Getting there from this one may take several hops, which weren't calculated, or only another order of the spins.", "energy_eV": {"r²SCAN+rVV10": 7.47, "RPBE": 6.84, "rev-vdW-DF2": 8.05}, "doubts": ["Some of these results are doubtful; see the notes after them."], "notes_on_the_results": {"doubts": ["It's magnetic in r²SCAN+rVV10 (34.9 μB over all atoms) but hardly or not at all in rev-vdW-DF2, so that may be r²SCAN's known excess of magnetism.", "In r²SCAN+rVV10 the program warned of: unconfirmed state.", "In RPBE the program warned of: unconfirmed state.", "In rev-vdW-DF2 the program warned of: unconfirmed state."]}}, "notes_on_the_results": {"doubts": ["It's magnetic in r²SCAN+rVV10 (34.2 μB over all atoms) but hardly or not at all in rev-vdW-DF2, so that may be r²SCAN's known excess of magnetism.", "In r²SCAN+rVV10 the program warned of: unconfirmed state.", "In RPBE the program warned of: unconfirmed state.", "In rev-vdW-DF2 the program warned of: unconfirmed state."]}}]}, "the_modified_layer": {"about": "All in r²SCAN+rVV10, as means over each group. For the surface's own atoms, two numbers are the values before and after the modification. Bonds are judged by distance. A back bond joins two of the starting surface's atoms, other than H and terminal groups, and counts as broken once it's 25% longer or another atom has gone into it. ICOHP (more negative for a stronger covalent bond, and not a bond energy) and the bond order ICOBI come from our DFT code's own, still provisional projection, and compare only between bonds of the same elements. Bader's charges are left out where their basins are in doubt. Löwdin's depend on the projection, and show only trends.", "added_atoms": [{"atoms": "4 O, bonded to 2 V", "height_over_those_Å": 0.64, "Bader_charge_e": -1.02, "Löwdin_charge_e": -0.63, "O–V": {"length_Å": 1.809, "range_Å": [1.72, 1.9], "ICOHP_eV": -5.73, "ICOBI": 0.91}}, {"atoms": "2 O, bonded to 3 V", "height_over_those_Å": 0.75, "Bader_charge_e": -1.12, "Löwdin_charge_e": -0.7, "O–V": {"length_Å": 1.95, "range_Å": [1.92, 1.97], "ICOHP_eV": -3.78, "ICOBI": 0.57}}], "lowest_and_highest_added_atom_over_the_starting_top_Å": [1.77, 1.98], "mean_distance_to_the_nearest_like_added_atom_Å": {"O": 2.61}, "the_surface's_atoms": [{"atoms": "2 V, bonded to 1 O of the added atoms", "rise_Å": 0.11, "Bader_charge_e": [1.71, 1.8], "change_of_Löwdin_charge_e": 0.07, "size_of_the_Hirshfeld_moment_μB": [0.89, 0.96], "back_bonds_an_atom": {"before": 5.0, "kept": 5.0}, "kept_back_bonds": {"to": "N", "length_Å": [2.029, 2.058], "ICOHP_eV": [-3.58, -3.24], "ICOBI": [0.583, 0.48]}}, {"atoms": "2 V, bonded to 2 O of the added atoms", "rise_Å": 1.21, "Bader_charge_e": [1.68, 2.13], "change_of_Löwdin_charge_e": 0.36, "size_of_the_Hirshfeld_moment_μB": [1.23, 0.21], "back_bonds_an_atom": {"before": 5.0, "kept": 2.0, "broken": 3.0}, "kept_back_bonds": {"to": "N", "length_Å": [2.055, 1.843], "ICOHP_eV": [-3.4, -5.49], "ICOBI": [0.526, 0.924]}}, {"atoms": "2 lifted V, bonded to 4 O of the added atoms", "rise_Å": 1.82, "Bader_charge_e": [1.71, 2.05], "change_of_Löwdin_charge_e": 0.3, "size_of_the_Hirshfeld_moment_μB": [0.84, 0.91], "back_bonds_an_atom": {"before": 5.0, "kept": 1.0, "broken": 4.0}, "kept_back_bonds": {"to": "N", "length_Å": [2.055, 1.74], "ICOHP_eV": [-3.44, -7.03], "ICOBI": [0.551, 1.316]}}], "broken_back_bonds_in_the_cell": 14, "the_cell's_net_and_summed_absolute_moments_μB": {"before": [5.45, 36.8], "after": [-1.13, 33.2], "note": "18.9 of that last sum lies on the held atoms at the slab's back, and not in the modified layer."}}, "levels_eV": {"work_function_before_and_after": {"r²SCAN+rVV10": [3.64, 5.21], "RPBE": [3.5, 4.83], "rev-vdW-DF2": [4.04, 5.22]}, "its_change": {"r²SCAN+rVV10": 1.57, "RPBE": 1.33, "rev-vdW-DF2": 1.18}}, "other_structures": {"others_that_r²SCAN+rVV10_relaxed_to_within_0.01_to_0.2_eV_a_cell": 0, "some_with_other_sites_or_bonds (which needn't be the next lowest)": [{"r²SCAN+rVV10_energy_above_this_one_eV_a_cell": 0.51, "added_atoms": "6 O bonded to 2 V. Broken bonds of the surface's own: 13."}, {"r²SCAN+rVV10_energy_above_this_one_eV_a_cell": 1.21, "added_atoms": "6 O bonded to 1 V. Broken bonds of the surface's own: 6."}]}, "structure": {"about": "Relaxed in r²SCAN+rVV10, in Cartesian Å, and without its 32 deepest atoms.", "cell": [[8.183, 0.0, 0.0], [0.0, 8.183, 0.0], [0.0, 0.0, 26.0]], "added": ["O 1.91 1.89 10.32", "O 6.29 6.27 10.32", "O 8.01 3.95 10.31", "O 4.23 0.17 10.31", "O 8.01 0.17 10.14", "O 6.28 1.90 10.12"], "others": ["V 0.05 2.10 9.96", "V 6.08 8.13 9.96", "V 3.06 1.02 9.39", "V 7.16 5.12 9.39", "N 0.10 6.11 8.33", "N 2.07 8.08 8.33", "N 4.05 2.16 8.30", "N 6.02 4.13 8.30", "V 0.09 8.09 8.24", "V 6.02 2.16 8.23", "N 8.17 2.04 8.22", "N 6.15 0.01 8.22", "N 2.16 4.21 8.08", "N 3.98 6.03 8.08", "V 4.08 4.10 8.00", "V 2.05 6.14 7.99", "V 0.04 2.08 6.38", "V 6.10 8.15 6.38", "V 1.93 3.98 6.32", "V 4.20 6.26 6.32", "V 4.06 1.97 6.27", "V 6.21 4.12 6.27", "V 8.12 6.11 6.26", "V 2.08 0.07 6.26", "N 6.13 2.05 6.20", "N 8.17 0.01 6.19", "N 4.08 4.10 6.15", "N 2.06 6.12 6.14", "N 0.01 4.07 6.12", "N 4.11 8.18 6.12", "N 2.03 2.05 6.11", "N 6.13 6.15 6.11"]}, "notes_on_the_results": {"doubts": ["Its relaxation ended with a force of 0.09 eV/Å.", "It's magnetic in r²SCAN+rVV10 (33.2 μB over all atoms) but hardly or not at all in rev-vdW-DF2, so that may be r²SCAN's known excess of magnetism.", "In r²SCAN+rVV10 the program warned of: unconfirmed state.", "In RPBE the program warned of: unconfirmed state.", "In rev-vdW-DF2 the program warned of: unconfirmed state.", "Of the starting surface: It's magnetic in r²SCAN+rVV10 (36.8 μB over all atoms) but hardly or not at all in rev-vdW-DF2, so that may be r²SCAN's known excess of magnetism.", "Of the starting surface: In r²SCAN+rVV10 the program warned of: unconfirmed state.", "Of the starting surface: In RPBE the program warned of: unconfirmed state.", "Of the starting surface: In rev-vdW-DF2 the program warned of: unconfirmed state."]}, "run_times": ["r²SCAN+rVV10 relaxation of the starting surface in our DFT code, with other functionals' single points (64 atoms): 5,488 s on 16 vCPUs (AMD EPYC).", "r²SCAN+rVV10 relaxations of a gas in our DFT code, with other functionals' single points, 7 runs (1 to 3 atoms): 29 to 1,033 s each on 8 vCPUs (AMD EPYC, AMD EPYC 9755).", "relaxations with the treatment undone, on the learned potential PET-MAD-S (1.6): 74 s on 32 vCPUs (AMD EPYC 9755).", "r²SCAN+rVV10 relaxations of the surfaces that products leave behind, in our DFT code, with other functionals' single points, 2 runs (63 to 68 atoms): 2,286 to 14,755 s each on 32 vCPUs (AMD EPYC, Intel Xeon 6975P-C).", "basin hopping on the learned potentials PET-MAD-XS and PET-MAD-S (1.6), 2 runs (70 atoms): 922 to 1,355 s each on 16 vCPUs (AMD EPYC).", "random changes to structures, with no calculation, 2 runs: 11 s each on 4 vCPUs (AMD EPYC).", "relaxations with a learned potential, and not DFT, 3 runs (70 atoms): 1 to 18 s each on one shared H100.", "r²SCAN+rVV10 relaxations of a coverage's candidates in our DFT code, with other functionals' single points, 2 runs (70 atoms): 11,141 to 15,504 s each on 32 vCPUs (AMD EPYC 9755, Intel Xeon 6975P-C)."]}